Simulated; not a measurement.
{"formula": "VCo5Ir6", "space_group": "Immm", "property": "Bader charges", "method": {"name": "r²SCAN, with Bader's analysis of the density", "program": "our DFT code", "known_error": "In our tests on over 100 crystals, our DFT code's and VASP's mean charges of an element differed by 0.01 e in the median, and by about 0.3 e at most, in perchlorates, where our DFT code's match a calculation with all the electrons."}, "notes": ["Sites are numbered by element in the order of the structure's list, and are given only where an element's atoms differ by 0.05 e or more.", "A Bader charge is not an oxidation state: in a salt it's usually smaller, and in an alloy it also counts how the atoms share the space.", "Our own script averages the atoms' charges, and gives any maximum of the density on a bond between two like atoms of a non-metal or metalloid to those atoms.", "Electrons between the atoms, as in an electride, count as an atom's unless the density has a maximum there.", "The values leave out spin–orbit coupling.", "The remaining notes are on the crystal's structure and ground state.", "r²SCAN puts the magnetic metals Cr, Fe and Co too low in energy beside many of their compounds, so one that has been made can seem unstable, most of all where that element is among its competing phases.", "r²SCAN can give a metal moments that are too large, or that the real one lacks, and can choose the wrong order."], "values": {"mean_charges_e": {"V": 1.35, "Co": 0.43, "Ir": -0.58}, "charges_of_unlike_sites_e": {"Co1": 0.45, "Co2": 0.51, "Co3": 0.34}, "mean_basin_volumes_Å3": {"V": 8.3, "Co": 9.7, "Ir": 16.1}}, "structure": {"cell": {"a": 3.796, "b": 7.117, "c": 11.377}, "sites": [["V", "2a", 0, 0, 0], ["Co", "2d", 0.5, 0, 0.5], ["Co", "4i", 0, 0, 0.3339], ["Co", "4j", 0.5, 0, 0.1631], ["Ir", "4h", 0, 0.2509, 0.5], ["Ir", "8l", 0, 0.2495, 0.1668]], "relaxed_in": "r²SCAN", "starting_structure": "a calculated one from the Alexandria database"}, "ground_state": {"method": "r²SCAN", "program": "our DFT code", "energy_above_hull_meV_per_atom": 99, "magnetic_order": "antiferromagnetic"}, "run_times": {"this_property": ["Our DFT code, r²SCAN single point with Bader charges (24 atoms, 270 k-points, spin-polarised): 3.0 min on 16 vCPUs (Intel Xeon)."]}}